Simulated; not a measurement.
{"formula": "CsSbS2", "space_group": "P2_1/c", "property": "surface energy and band edges", "of": {"face": "(0 1 0)", "termination": "CsS, with Sb at 0.98 Å beneath it as cut"}, "method": {"name": "r²SCAN+rVV10 on a slab", "program": "dft"}, "notes": ["The cut breaks 11.4 Cs–S (3.56 to 3.73 Å) and 3.8 Sb–S (2.39 Å) bonds per nm², for the two new faces together.", "The slab is bare and stoichiometric. A learned potential (PET-OMat) chose its cut and starting positions, from which r²SCAN+rVV10 relaxed it, with its middle held.", "The values leave out spin–orbit coupling.", "The remaining notes are on the crystal's structure and ground state.", "The gap in r²SCAN+rVV10 is typically 20 to 30% too narrow, by our tests."], "caution": "Some of these results are doubtful; see the notes after them.", "structure": {"cell": {"a": 7.539, "b": 9.802, "c": 7.121, "beta": 102.32}, "sites": [["Cs", "4e", 0.1564, 0.0688, 0.2896], ["Sb", "4e", 0.4059, 0.6675, 0.3617], ["S", "4e", 0.1849, 0.7452, 0.547], ["S", "4e", 0.3174, 0.0655, 0.8019]], "relaxed_in": "r²SCAN+rVV10", "starting_structure": "a measured one from the Crystallography Open Database", "slab": {"atoms": 48, "thickness_A": 29.4, "surface_cell": {"a": 7.12, "b": 7.54, "gamma": 102.3}}}, "values": {"surface_energy_J_per_m2": null, "ionisation_energy_eV": null, "electron_affinity_eV": null}, "ground_state": {"method": "r²SCAN+rVV10", "program": "dft", "energy_above_hull_meV_per_atom": 0, "magnetic_order": "none"}, "notes_on_the_results": {"notes": ["More than 3.5 Å below the face, neighbouring atoms move 0.6 Å against each other as the slab relaxes, so it may no longer be a piece of this crystal. So its figures are unreliable, and none is given as a value."], "on_the_method": {"known_error": "None applies, since it gives no value."}}, "run_times": {"this_property": ["The learned potential PET-OMat, first guess at the structure, which DFT may not use (16 atoms): 13 s on 4 vCPUs (Intel Xeon).", "The learned potential PET-OMat, screening and relaxations of candidate slabs, 3 runs (at most 128 atoms): from 62 s (1 face) to 7.5 min (15 faces) on 16 vCPUs (AMD EPYC), summing to 9.7 min.", "r²SCAN+rVV10 relaxation in a fixed cell, 10 runs (cell with vacuum): from 18 s (32 atoms, 6 k-points, 6 steps) to 60 s (48 atoms, 9 k-points, 12 steps) on 16 vCPUs (AMD EPYC), summing to 6.0 min.", "r²SCAN+rVV10 single point, 9 runs: from 14 s (16 atoms, 3×3×3 k-mesh) to 33 s (32 atoms, 9 k-points, cell with vacuum) on 4 vCPUs, summing to 3.6 min.", "r²SCAN+rVV10 single point, 8 runs (cell with vacuum): from 14 s (32 atoms, 9 k-points) to 31 s (48 atoms, 9 k-points) on 16 vCPUs (AMD EPYC), summing to 2.8 min.", "r²SCAN+rVV10 single point with band energies, 5 runs (48 atoms, cell with vacuum): from 42 s (9 k-points, bands at 14 k-points) to 78 s (6 k-points, bands at 17 k-points) on 16 vCPUs (AMD EPYC), summing to 4.6 min.", "r²SCAN+rVV10 single point with band energies (16 atoms, 20 k-points, bands at 1 k-point): 11 s on 4 vCPUs (AMD EPYC).", "HSE06 single point with band energies (16 atoms, 20 k-points, bands at 4 k-points): 24 s on 16 vCPUs (AMD EPYC).", "HSE06 single point, 4 runs (32 atoms, cell with vacuum): from 36 s (2 k-points) to 54 s (4 k-points) on 16 vCPUs (AMD EPYC), summing to 3.0 min.", "Together these used 7.3 vCPU-hours.", "These runs were for 5 cuts of its faces together."]}}